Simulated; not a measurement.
{"formula": "MgSnSi2O6", "space_group": "C2/c", "property": "orbital make-up of the electronic states", "method": {"name": "r²SCAN, with Löwdin's projections of the states", "program": "our DFT code", "known_error": "In our tests on 61 crystals, our DFT code and VASP agreed within 0.05 eV on a centre and 1 point on a share nine times in ten, but another choice of orbitals often changes a share by 10 to 60% of itself, and typically moves a centre by 0.1 eV, or by 0.3 for an early metal's d and 0.7 for a metal's p."}, "notes": ["Our DFT code projects the states on free atoms' orbitals, made orthogonal by Löwdin's method, and our own script averages over energy, so counts and shares are approximate.", "A shell's centre is the mean energy of the middle 80% of its filled states, over all its element's atoms, and its marks are the means around their 10% and 90% points. Its count includes its share of the bonds, so a formally empty shell has one too.", "What a shell has below the lowest energy that is counted, as in the 2s bands of N, O and F, is left out, so its count can be short.", "Energies are from the valence-band top, and states are counted down to −12 eV, or −17 for Sn 5s. A shell may have gaps between its marks, so its centre is a mean and needn't be a level. Weight in a distant band can pull a mark far out, and the centre too.", "The shares of the highest filled and the lowest empty state are means over any states that are degenerate with them. Those within 0.3 eV can differ, since a flatter band nearby can outweigh that state.", "The rest of the states lies in shells that aren't named, such as most elements' outer s, or in no orbital, as between the atoms. Most metals' empty p shells aren't projected on, so their neighbours' counts and shares take in part of that weight.", "These states are calculated without spin–orbit coupling, which would split Sn 5p.", "The remaining notes are on the crystal's structure and ground state.", "The gap in r²SCAN is typically 20 to 30% too narrow, by our tests."], "caution": "The crystal's structure or ground state is in some doubt; see the notes after the results.", "values": {"filled_shells": {"Sn 5s": {"electrons_per_atom": 1.6, "centre_eV": -3.61, "lower_mark_eV": -8.0, "upper_mark_eV": -0.1}, "Sn 5p": {"electrons_per_atom": 1.1, "centre_eV": -3.53, "lower_mark_eV": -6.5, "upper_mark_eV": -0.3}, "Si 3p": {"electrons_per_atom": 0.9, "centre_eV": -5.92, "lower_mark_eV": -8.6, "upper_mark_eV": -3.4}, "O 2p": {"electrons_per_atom": 5.2, "centre_eV": -4.11, "lower_mark_eV": -7.7, "upper_mark_eV": -2.1}}, "shares_within_0.3_eV_of_the_valence_band_top_percent": {"Sn 5s": 44, "O 2p": 37, "Sn 5p": 14, "Si 3p": 2, "the rest": 4}, "shares_within_0.3_eV_of_the_conduction_band_bottom_percent": {"Sn 5p": 61, "O 2p": 10, "Si 3p": 4, "the rest": 24}, "shares_of_the_highest_filled_state_percent": {"Sn 5s": 49, "O 2p": 33, "Sn 5p": 13, "Si 3p": 1, "the rest": 5}, "shares_of_the_lowest_empty_state_percent": {"Sn 5p": 67, "O 2p": 8, "Si 3p": 5, "the rest": 20}}, "structure": {"cell": {"a": 10.694, "b": 9.626, "c": 5.437, "beta": 109.36}, "sites": [["Mg", "4e", 0, 0.2065, 0.25], ["Sn", "4e", 0, 0.6481, 0.25], ["Si", "8f", 0.2296, 0.0956, 0.7195], ["O", "8f", 0.0926, 0.1837, 0.6218], ["O", "8f", 0.1403, 0.3096, 0.1704], ["O", "8f", 0.2242, 0.011, 0.4519]], "relaxed_in": "r²SCAN", "starting_structure": "a calculated one from the Alexandria database"}, "ground_state": {"method": "r²SCAN", "program": "our DFT code", "energy_above_hull_meV_per_atom": 93, "magnetic_order": "none"}, "notes_on_the_results": {"notes": ["The remaining notes are on the crystal's structure and ground state.", "Another structure of this formula, one from the Materials Project in space group Pbca, lies 16 meV per atom below the crystal."]}, "run_times": {"this_property": ["Our DFT code, r²SCAN single point with density of states (20 atoms, 80 k-points, 704-point k-mesh for the density of states): 18 s on 16 vCPUs (AMD EPYC)."]}}